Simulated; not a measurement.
{"molecule": "Rh(acac)", "what": "How (acetylacetonato)rhodium ionises, takes up an electron and breaks into ions, in the gas", "formula": "C5H7O2Rh", "ligands": {"acac": "acetylacetonato"}, "about": "Each species is calculated as one molecule in vacuum, in its lowest form found. Molecules are chosen to fill series, and some have never been made.", "series": ["The ions of M(acac), in the gas", "The ions of RhX, in the gas", "The ions of Rh(acac)ₙ, in the gas", "The ions of Rh(acac)(C2H4)ₙ, in the gas", "The ions of Rh(acac)(CO)ₙ, in the gas", "Ions by the loss of acac from M(acac), in the gas", "Ions by the loss of X from RhX, in the gas", "Ions by the loss of acac from Rh(acac)ₙ, in the gas", "Ions by the loss of acac from Rh(acac)(C2H4)ₙ, in the gas", "Ions by the loss of acac from Rh(acac)(CO)ₙ, in the gas"], "method": {"program": "PySCF 2.15.1, with density fitting. Our own code converges most of its orbitals, by direct minimisation, moves the atoms, and does some of its sums in a faster order.", "structures": "Relaxed in ωB97X-D3(BJ) and def2-TZVP (def2-SVP on C and H past 12 atoms), with core potentials beyond Kr, and with diffuse s and p functions for an anion. Differences of its forces gave the harmonic vibrations. Hirshfeld's charges and spins rest on spherical, spin-restricted Hartree–Fock atoms in their ground configurations, with fractional fillings.", "search": "A neutral's shapes, conformers and spins were searched with the learned potential OrbMol-v2, and then with DFT. Each ion was relaxed in its likely spins, first in def2-SVP, from the neutral's structure, from forms that the potential proposed and, with up to 8 atoms, from stretched and bent ones. It's the lowest form that any start reached, even if its bonds changed. Other isomers weren't searched for, and may lie lower.", "energies": "Differences of single points on those structures, with all electrons and scalar relativity (X2C), in x2c-TZVPPall with diffuse s, p and d functions (on H, x2c-TZVPall with a diffuse s). Each electronic state is the lowest found in ωB97X-D3(BJ), and the other methods start from it. Open shells are unrestricted, and so is a singlet where that was found to lower it. The main method is ωB97M-V, whose VV10 term is added after convergence, and B2GP-PLYP is a double hybrid. Each species has the spin that is lowest in ωB97M-V, unless all three other functionals put another lower. PBE0, and r²SCAN more so, tend to spread a hole or an extra electron too widely, which makes such ions too stable. An anion counts only if it holds its electron, in ωB97M-V and at its own structure, since the energy of one that doesn't depends on the basis.", "CCSD(T)": "On BHandHLYP's determinant of the same state, in x2c-QZVPPall with diffuse s to f functions (on H, x2c-TZVPPall with diffuse s and p). The empty orbitals are cut to the natural ones with fillings over about 10⁻⁴, and MP2 adds the rest. The valence is correlated, with the outer core of groups 1 to 12 and the filled d shell of groups 13 and 14. It isn't extrapolated to a complete basis.", "shared_terms": "Every method's value includes the same spin–orbit shift, from two-component X2C with Boettger's screening, in a split-valence basis, with 30% exact and 70% non-collinear Slater exchange, whose spin part is scaled where a transition metal's spin would otherwise change. In tests that scaling itself lowered a state by up to 0.14 eV (2% of an ionisation energy), and which states had it isn't recorded. The shift can also miss much of a degenerate level's lowering, which matters most in small radicals of heavy metals. Adiabatic values and thresholds are for 0 K, with the same unscaled zero-point energies. Vertical ones have none. An affinity is positive where the anion lies below the neutral.", "neutrals_whose_search_was_refined_in_PBE0-D3(BJ)_in_dft": ["Rh(acac)", "acac"]}, "checks_against_measurements": ["On 24 measured vertical ionisation energies of transition metals' compounds (d⁰ and d¹⁰ halides and oxides, metallocenes and two carbonyls), ωB97M-V is off by a mean of 0.22 eV (2.3%), which passes the limit of 5% that was set beforehand, as do its trends. It had no case like this one, so this counts as unchecked.", "On 23 measured adiabatic ionisation energies of transition metals' compounds (small oxides, carbonyls, Cp compounds and three monofluorides), ωB97M-V is off by a mean of 0.22 eV (2.9%), which passes the limit of 5% that was set beforehand, as do its trends. It had no case like this one, so this counts as unchecked.", "On 36 measured adiabatic electron affinities of transition metals' compounds (mostly oxides and carbonyls, with only two halides), ωB97M-V is off by a mean of 0.20 eV (9.8%), which passes the limit of 12% that was set beforehand, as do its trends. It had no case like this one, so this counts as unchecked.", "On 14 measured vertical detachment energies (two thirds of them of metal halides' closed-shell anions), ωB97M-V is off by a mean of 0.13 eV (2.7%), but that is too few to judge. It gave no value for 1 more. Its mean signed error is -2.0%, and its largest is 0.22 eV. Its differences between related molecules are 17% off, and 5 of the 5 that are clearly not zero have the right sign. The other methods' mean errors are PBE0-D3(BJ) 11.1% on 14, r²SCAN-D4 15.0% on 14, B2GP-PLYP-D3(BJ) 5.4% on 14, CCSD(T) 1.2% on 14.", "On 16 measured thresholds of dissociative ionisation (of halomethanes, three hydrides and three carbonyls), ωB97M-V is off by a mean of 0.25 eV (2.1%), which passes the limit of 3% that was set beforehand, as do its trends. It had no case like this one, so this counts as unchecked.", "Vertical affinities and the other thresholds have no check of their own."], "check_of_the_search": "120 of these molecules, of up to 25 atoms, were drawn at random and calculated again from other starts, with twice the search. Of 63 main-group ones, 59 kept their ionisation energies and adiabatic affinity within 0.05 eV (about 0.5% of an ionisation energy), and in 1 a value changed by over 0.2 eV or only one search found the ion. Of 57 with a transition metal, 54 kept their ionisation energies and adiabatic affinity within 0.05 eV (about 0.5% of an ionisation energy), and in none a value changed by over 0.2 eV or only one search found the ion.", "check_in_a_second_code": "Psi4 1.11 repeated ωB97M-V's single points for 56 small molecules drawn at random, from its own first guess and with no search for the electronic state. Of 99 adiabatic ionisation energies and affinities, 88 agree within 0.02 eV (about 0.2% of an ionisation energy, or 1% of an affinity), and 9 differ by over 0.1 eV. In 8 of those Psi4's total energies are the higher, as they would be if it stopped in a higher state. The median difference is 0.3 meV. ", "doubts": ["One determinant may give only part of the spin–orbit lowering of the free Rh, so thresholds that produce it may be too high.", "One determinant may give only part of the spin–orbit lowering of the free Rh⁺, so thresholds that produce it may be too high.", "One determinant may give only part of the spin–orbit lowering of the free Rh⁻, so thresholds that produce it may be too high.", "Some of these results are doubtful; see the notes after them."], "ionisation": {"vertical_ionisation_energy": {"eV": {"ωB97M-V": 7.12, "PBE0-D3(BJ)": 6.96, "r²SCAN-D4": 6.82, "B2GP-PLYP-D3(BJ)": 7.02, "CCSD(T)": 7.06}, "agreement": "They agree on its sign, and span 0.30 eV (4% of ωB97M-V's).", "of_which_eV": {"spin–orbit": -0.01}}, "adiabatic_ionisation_energy": {"eV": {"ωB97M-V": 6.99, "PBE0-D3(BJ)": 6.83, "r²SCAN-D4": 6.71, "B2GP-PLYP-D3(BJ)": 6.88, "CCSD(T)": 6.93}, "agreement": "They agree on its sign, and span 0.28 eV (4% of ωB97M-V's).", "of_which_eV": {"zero-point": 0.02, "spin–orbit": -0.01}}, "the_ion's_relaxation_from_the_neutral's_structure_in_ωB97M-V_eV": -0.15, "the_orbital_that_is_emptied_in_ωB97M-V": {"percent_on": {"Rh 4d": 85, "Rh 5s": 6, "O 2p": 6}, "rms_radius_Å": 1.2, "note": "One of the two states is a broken-symmetry singlet, which can make this orbital too local.", "without_that_electron_it_is_a": "doublet"}}, "attachment": {"vertical_electron_affinity": {"eV": {"ωB97M-V": 0.27, "PBE0-D3(BJ)": 0.5, "r²SCAN-D4": 0.71, "B2GP-PLYP-D3(BJ)": 0.77, "CCSD(T)": 0.51}, "agreement": "They agree on its sign, and span 0.50 eV (185% of ωB97M-V's).", "of_which_eV": {"spin–orbit": -0.03}}, "adiabatic_electron_affinity": {"eV": {"ωB97M-V": 0.54, "PBE0-D3(BJ)": 0.63, "r²SCAN-D4": 0.76, "B2GP-PLYP-D3(BJ)": 0.52}, "agreement": "They agree on its sign, and span 0.24 eV (44% of ωB97M-V's).", "no_value": {"CCSD(T)": "Its run crashed, or ran out of time or memory."}, "of_which_eV": {"zero-point": 0.05, "spin–orbit": -0.01}}, "anion's_vertical_detachment_energy": {"eV": {"ωB97M-V": 0.61, "PBE0-D3(BJ)": 0.72, "r²SCAN-D4": 0.92, "B2GP-PLYP-D3(BJ)": 0.54}, "agreement": "They agree on its sign, and span 0.38 eV (62% of ωB97M-V's).", "no_value": {"CCSD(T)": "Its run crashed, or ran out of time or memory."}, "of_which_eV": {"spin–orbit": -0.01}}, "the_ion's_relaxation_from_the_neutral's_structure_in_ωB97M-V_eV": -0.2, "the_extra_electron's_orbital_in_the_relaxed_anion_in_ωB97M-V": {"percent_on": {"Rh 5s": 55, "Rh 4d": 40, "beyond the free atoms' filled and partly filled shells": 5}, "rms_radius_Å": 2.1, "without_that_electron_it_is_a": "triplet"}}, "breaking": {"a_threshold_is": "The least energy that an electron has to bring, for two parts at rest in their lowest forms. An ion can appear later than that, since no barrier or rate of breaking is calculated, and attachment happens only at the molecule's resonances, which aren't calculated either. A negative threshold means that the step gives out energy. To break a bond into neutrals or an ion pair, an electron usually has to excite the molecule first, which can take several eV more than the energy given. Only the breaks that are listed were calculated, and another, such as one within a ligand or the loss of H2 or HX, may need less.", "breaks": [{"parts": [{"species": "Rh", "name": "rhodium atom", "spins": {"Rh": "quartet", "Rh⁺": "triplet", "Rh⁻": "triplet"}, "in_ωB97M-V_eV": {"adiabatic ionisation energy": 7.11, "adiabatic electron affinity": 1.0}}, {"species": "acac", "name": "the neutral radical of the acetylacetonato ligand", "spins": {"acac": "doublet", "acac⁺": "singlet", "acac⁻": "singlet"}, "in_ωB97M-V_eV": {"adiabatic ionisation energy, to acac⁺ (rearranged)": 8.28, "adiabatic electron affinity": 2.71}, "notes": ["acac⁺ has 1 new O–C contact at a bonding distance (1.54 Å).", "In the search's def2-SVP, the lowest form with the neutral's bonds is a triplet 1.3 eV higher, which may not be a minimum."]}], "thresholds": [{"bond dissociation energy at 0 K": "Rh(acac) → Rh + acac", "eV": {"ωB97M-V": 3.46, "PBE0-D3(BJ)": 3.22, "r²SCAN-D4": 3.4, "B2GP-PLYP-D3(BJ)": 3.32, "CCSD(T)": 3.35}, "agreement": "They agree on its sign, and span 0.24 eV (7% of ωB97M-V's).", "of_which_eV": {"zero-point": -0.1, "spin–orbit": -0.02}}, {"dissociative ionisation": "e⁻ + Rh(acac) → Rh⁺ + acac + 2 e⁻", "eV": {"ωB97M-V": 10.57, "PBE0-D3(BJ)": 10.74, "r²SCAN-D4": 11.1, "B2GP-PLYP-D3(BJ)": 10.72, "CCSD(T)": 10.78}, "agreement": "They agree on its sign, and span 0.53 eV (5% of ωB97M-V's).", "of_which_eV": {"zero-point": -0.1, "spin–orbit": -0.02}, "dissociation_energy_of_Rh(acac)⁺_into_these_in_ωB97M-V_eV": 3.58}, {"dissociative ionisation": "e⁻ + Rh(acac) → Rh + acac⁺ (rearranged) + 2 e⁻", "eV": {"ωB97M-V": 11.74, "PBE0-D3(BJ)": 11.59, "r²SCAN-D4": 11.82, "B2GP-PLYP-D3(BJ)": 11.64, "CCSD(T)": 11.72}, "agreement": "They agree on its sign, and span 0.23 eV (2% of ωB97M-V's).", "of_which_eV": {"zero-point": -0.07, "spin–orbit": -0.02}, "dissociation_energy_of_Rh(acac)⁺_into_these_in_ωB97M-V_eV": 4.76}, {"dissociative attachment": "e⁻ + Rh(acac) → Rh⁻ + acac", "eV": {"ωB97M-V": 2.46, "PBE0-D3(BJ)": 2.3, "r²SCAN-D4": 2.39, "B2GP-PLYP-D3(BJ)": 2.35, "CCSD(T)": 2.21}, "agreement": "They agree on its sign, and span 0.25 eV (10% of ωB97M-V's).", "of_which_eV": {"zero-point": -0.1, "spin–orbit": -0.03}, "dissociation_energy_of_Rh(acac)⁻_into_these_in_ωB97M-V_eV": 2.99}, {"dissociative attachment": "e⁻ + Rh(acac) → Rh + acac⁻", "eV": {"ωB97M-V": 0.75, "PBE0-D3(BJ)": 0.53, "r²SCAN-D4": 0.69, "B2GP-PLYP-D3(BJ)": 0.51, "CCSD(T)": 0.6}, "agreement": "They agree on its sign, and span 0.24 eV (32% of ωB97M-V's).", "of_which_eV": {"zero-point": -0.09, "spin–orbit": -0.02}, "dissociation_energy_of_Rh(acac)⁻_into_these_in_ωB97M-V_eV": 1.28}, {"ion pair": "e⁻ + Rh(acac) → Rh⁺ + acac⁻ + e⁻", "eV": {"ωB97M-V": 7.86, "PBE0-D3(BJ)": 8.06, "r²SCAN-D4": 8.4, "B2GP-PLYP-D3(BJ)": 7.91, "CCSD(T)": 8.03}, "agreement": "They agree on its sign, and span 0.54 eV (7% of ωB97M-V's).", "of_which_eV": {"zero-point": -0.09, "spin–orbit": -0.02}}]}], "notes": ["In ωB97M-V the lowest dissociative ionisation here is e⁻ + Rh(acac) → Rh⁺ + acac + 2 e⁻, at 10.57 eV. It's the lowest in the other methods too.", "In ωB97M-V the lowest dissociative attachment here is e⁻ + Rh(acac) → Rh + acac⁻, at 0.75 eV. It's the lowest in the other methods too."]}, "structures": [{"species": "Rh(acac)", "spin": "singlet", "⟨S²⟩_in_ωB97M-V": 0.41, "spins_relaxed": ["singlet", "triplet"], "electronic_energies_of_other_low_spins_over_this_one_eV": {"triplet": {"ωB97M-V": 0.06, "PBE0-D3(BJ)": 0.03, "r²SCAN-D4": 0.08, "B2GP-PLYP-D3(BJ)": -0.03}}, "in_ωB97X-D3(BJ)": {"parts": [{"part": "Rh", "count": 1, "Hirshfeld_charge_e": 0.26, "Hirshfeld_spin": 0.0}, {"part": "acac", "count": 1, "distances_Å": {"Rh–O": [1.991, 1.991]}, "Hirshfeld_charge_e": -0.26, "Hirshfeld_spin": 0.0}], "angles_degrees": {"O–Rh–O": [98]}, "zero_point_energy_eV": 3.082, "atoms_Å": "Rh 0.000 0.000 0.000; C -3.323 1.520 -2.164; C -2.423 1.131 -1.014; O -1.326 0.585 -1.364; C -2.845 1.391 0.306; C -2.161 1.112 1.506; C -2.805 1.481 2.823; O -1.017 0.563 1.616; H -4.260 1.982 -1.827; H -3.552 0.623 -2.760; H -2.785 2.221 -2.820; H -3.821 1.867 0.411; H -2.914 0.574 3.437; H -3.788 1.952 2.693; H -2.141 2.168 3.369"}}, {"species": "Rh(acac)⁺", "spin": "doublet", "⟨S²⟩_in_ωB97M-V": 0.75, "spins_relaxed": ["doublet", "quartet"], "starts_relaxed": {"by the learned potential": 32, "by DFT": 4}, "in_ωB97X-D3(BJ)": {"parts": [{"part": "Rh", "count": 1, "Hirshfeld_charge_e": 0.79, "Hirshfeld_spin": 0.98}, {"part": "acac", "count": 1, "distances_Å": {"Rh–O": [1.907, 1.907]}, "Hirshfeld_charge_e": 0.21, "Hirshfeld_spin": 0.02}], "angles_degrees": {"O–Rh–O": [98]}, "zero_point_energy_eV": 3.101, "atoms_Å": "Rh 0.000 0.000 0.000; C -3.232 1.465 -2.197; C -2.393 1.115 -1.006; O -1.266 0.557 -1.313; C -2.829 1.384 0.298; C -2.139 1.098 1.483; C -2.720 1.428 2.824; O -0.973 0.539 1.549; H -4.175 1.940 -1.902; H -3.441 0.549 -2.770; H -2.664 2.142 -2.853; H -3.803 1.860 0.401; H -2.813 0.502 3.413; H -3.702 1.907 2.733; H -2.030 2.095 3.364"}}, {"species": "Rh(acac)⁻", "spin": "doublet", "⟨S²⟩_in_ωB97M-V": 1.2, "spins_relaxed": ["doublet", "quartet"], "electronic_energies_of_other_low_spins_over_this_one_eV": {"quartet": {"ωB97M-V": 0.08, "PBE0-D3(BJ)": 0.02, "r²SCAN-D4": 0.09, "B2GP-PLYP-D3(BJ)": -0.12}}, "starts_relaxed": {"by the learned potential": 28, "by DFT": 4}, "in_ωB97X-D3(BJ)": {"parts": [{"part": "Rh", "count": 1, "Hirshfeld_charge_e": -0.35, "Hirshfeld_spin": 0.96}, {"part": "acac", "count": 1, "distances_Å": {"Rh–O": [2.17, 2.17]}, "Hirshfeld_charge_e": -0.65, "Hirshfeld_spin": 0.04}], "angles_degrees": {"O–Rh–O": [92]}, "zero_point_energy_eV": 3.035, "atoms_Å": "Rh 0.000 0.000 0.000; C -3.532 1.618 -2.136; C -2.578 1.205 -1.016; O -1.510 0.673 -1.406; C -2.997 1.463 0.316; C -2.319 1.185 1.533; C -3.028 1.580 2.828; O -1.195 0.649 1.692; H -4.456 2.088 -1.767; H -3.792 0.727 -2.730; H -3.011 2.319 -2.808; H -3.974 1.941 0.419; H -3.157 0.682 3.452; H -4.009 2.049 2.659; H -2.384 2.278 3.387"}}], "notes_on_the_results": {"doubts": ["CCSD(T) is unsure, since its triples move it by 0.61 eV for e⁻ + Rh(acac) → Rh⁺ + acac + 2 e⁻.", "The methods disagree on the spin of Rh(acac): the triplet is lower in B2GP-PLYP-D3(BJ), by up to 0.03 eV. The relaxed Rh(acac) is taken as the singlet in every method.", "In ωB97M-V, Rh(acac) is a mixture of spins (⟨S²⟩ is 0.41, against 0.00 for a pure singlet), and no energy is corrected for that.", "The methods disagree on the spin of Rh(acac)⁻: the quartet is lower in B2GP-PLYP-D3(BJ), by up to 0.12 eV. The relaxed Rh(acac)⁻ is taken as the doublet in every method.", "In ωB97M-V, Rh(acac)⁻ is a mixture of spins (⟨S²⟩ is 1.20, against 0.75 for a pure doublet), and no energy is corrected for that.", "The doublet of Rh lies too close to its quartet to be sure of its spin.", "In the reference determinant of CCSD(T), Rh(acac)⁻ at the neutral's structure is a mixture of spins (⟨S²⟩ is 1.53, against 0.75 for a pure doublet), which makes CCSD(T) less sure.", "In B2GP-PLYP-D3(BJ) the vertical affinity is above the adiabatic one, by up to 0.32 eV in electronic energy, which a method's own lowest structures and states couldn't give. These are single points on ωB97X-D3(BJ)'s, so at least one of the two values is poor there."]}, "run_times": ["ωB97X-D3(BJ) relaxations of a neutral species, with its vibrations, and its single points in four functionals and with spin–orbit coupling, and its ions at that structure, its Hartree–Fock orbitals and its dipole in small fields, in PySCF, 2 runs (14 to 15 atoms): 653 to 2,031 s each on 8 vCPUs (AMD EPYC).", "CCSD(T) in a quadruple-zeta basis, in PySCF, 5 runs (15 atoms): 8,234 to 15,878 s each on 32 vCPUs (AMD EPYC, Intel Xeon).", "search over the ions' shapes, conformers and spins, with the learned potential OrbMol-v2, 2 runs (14 to 15 atoms): 92 to 151 s each on 4 vCPUs (AMD EPYC).", "ωB97X-D3(BJ) relaxations of a cation, with its vibrations, and its single points in four functionals and with spin–orbit coupling, in PySCF, 2 runs (14 to 15 atoms): 431 to 1,425 s each on 8 vCPUs (AMD EPYC).", "ωB97X-D3(BJ) relaxations of an anion, with its vibrations, and its single points in four functionals and with spin–orbit coupling, in PySCF, 2 runs (14 to 15 atoms): 517 to 2,406 s each on 8 vCPUs (AMD EPYC, Intel Xeon).", "CCSD(T) in a quadruple-zeta basis, in PySCF, with no result as it passed its time limit: 21,604 s on 32 vCPUs (Intel Xeon).", "CCSD(T) in a quadruple-zeta basis, in PySCF, with no result as it passed its time limit: 21,604 s on 60 vCPUs (Intel Xeon).", "ωB97X-D3(BJ) relaxations of a neutral species, with its vibrations, and its single points in four functionals and with spin–orbit coupling, and its ions at that structure, its Hartree–Fock orbitals and its dipole in small fields, in PySCF (1 atoms): 111 s on 4 vCPUs (AMD EPYC).", "CCSD(T) in a quadruple-zeta basis, in PySCF, 3 runs (1 atoms): 29 to 63 s each on 4 vCPUs (AMD EPYC).", "ωB97X-D3(BJ) relaxations of a cation, with its vibrations, and its single points in four functionals and with spin–orbit coupling, in PySCF (1 atoms): 38 s on 4 vCPUs (AMD EPYC).", "ωB97X-D3(BJ) relaxations of an anion, with its vibrations, and its single points in four functionals and with spin–orbit coupling, in PySCF (1 atoms): 69 s on 4 vCPUs (AMD EPYC).", "CCSD(T) in a quadruple-zeta basis, in PySCF, 6 runs (14 atoms): 240 to 1,885 s each on 16 vCPUs (AMD EPYC, Intel Xeon).", "a repeat of two charges' ωB97M-V single points, for the orbital between them, in PySCF, 2 runs (15 atoms): 241 to 303 s each on 8 vCPUs (AMD EPYC)."]}